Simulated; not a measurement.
{"formula": "CsMnCr(CN)6", "space_group": "F-43m", "property": "band gap", "method": {"name": "HSE06, without phonons or spin–orbit coupling", "program": "dft", "known_error": "In our tests on 44 magnetic insulators of 3d metals, HSE06 missed the measured gap, mostly an edge of absorption, by 0.7 eV on average, and was usually too wide."}, "notes": ["The least direct gap is taken within one spin.", "HSE06 can open a false gap in a magnetic chalcogenide, pnictide or intermetallic compound of V, Cr, Fe, Co or Ni that is really a metal, or make a real gap far too wide: in one of our tests three times the measured one.", "Excitations within a partly filled d shell can absorb light far below this gap.", "The remaining notes are on the crystal's structure and ground state.", "r²SCAN can choose the wrong magnetic order, or give one to a crystal that really has none."], "structure": {"cell": {"a": 10.797}, "sites": [["Cs", "4a", 0, 0, 0], ["Mn", "4c", 0.25, 0.25, 0.25], ["Cr", "4d", 0.75, 0.75, 0.75], ["C", "24g", 0.5609, 0.25, 0.25], ["N", "24g", 0.0466, 0.25, 0.25]], "relaxed_in": "r²SCAN", "starting_structure": "a calculated one from the Materials Project"}, "values": {"band_gap_eV": 3.14, "gap_type": "indirect, but nearly direct", "valence_top_at": "L", "conduction_bottom_at": "Γ", "least_direct_gap_eV": 3.16, "least_direct_gap_at": "L"}, "ground_state": {"method": "r²SCAN", "program": "dft", "energy_above_hull_meV_per_atom": 244, "band_gap_eV": 1.21, "magnetic_order": "ferrimagnetic"}, "notes_on_the_results": {"notes": ["Both edges belong to the majority spin."]}, "run_times": {"this_property": ["HSE06 single point with band energies (15 atoms, 3×3×3 k-mesh, bands at 3 k-points, spin-polarised): 27 s on 16 vCPUs (AMD EPYC)."]}}